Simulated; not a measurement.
{"formula": "Pr3AsS5Cl2", "space_group": "Cc", "property": "Bader charges", "method": {"name": "r²SCAN, with Bader's analysis of the density", "program": "our DFT code", "known_error": "In our tests on ten compounds of lanthanides with 4f in the core, our DFT code's charge on the lanthanide was 0.03 to 0.08 e higher than VASP's, and no other element's differed by more."}, "notes": ["Sites are numbered by element in the order of the structure's list, and are given only where an element's atoms differ by 0.05 e or more.", "A Bader charge is not an oxidation state: in a salt it's usually smaller, and in an alloy it also counts how the atoms share the space.", "Our own script averages the atoms' charges, and gives any maximum of the density on a bond between two like atoms of a non-metal or metalloid to those atoms.", "The remaining notes are on the crystal's structure and ground state.", "Pr is calculated as trivalent, with its 4f electrons held in the core, so their moment and levels are left out. Its PAW file is pslibrary's, regenerated with an added f projector that was set by agreement with VASP.", "The gap in r²SCAN is usually too narrow, but the 4f levels that are left out, above all Pr's and Tb's, can really lie inside a wide gap, and make the real one narrower still."], "structure": {"cell": {"a": 22.158, "b": 6.982, "c": 7.1, "beta": 98.95}, "sites": [["Pr", "4a", 0, 0.2025, 0], ["Pr", "4a", 0.1533, 0.208, 0.6494], ["Pr", "4a", 0.2997, 0.2105, 0.1339], ["As", "4a", 0.4536, 0.1902, 0.9435], ["S", "4a", 0.0304, 0.4235, 0.6646], ["S", "4a", 0.0736, 0.0546, 0.3287], ["S", "4a", 0.2295, 0.0553, 0.3947], ["S", "4a", 0.3864, 0.0499, 0.4705], ["S", "4a", 0.4187, 0.4164, 0.1294], ["Cl", "4a", 0.1606, 0.3925, 0.0153], ["Cl", "4a", 0.2845, 0.3993, 0.7682]], "relaxed_in": "r²SCAN", "starting_structure": "a calculated one from the Materials Project"}, "values": {"mean_charges_e": {"Pr": 2.04, "As": 0.81, "S": -1.08, "Cl": -0.77}, "charges_of_unlike_sites_e": {"Pr1": 1.99, "Pr2": 2.06, "Pr3": 2.07, "S1": -0.95, "S2": -1.26, "S3": -1.25, "S4": -0.96, "S5": -0.96}, "mean_basin_volumes_Å3": {"Pr": 19.5, "As": 18.2, "S": 27.3, "Cl": 29.2}}, "ground_state": {"method": "r²SCAN", "program": "our DFT code", "energy_above_hull_meV_per_atom": 0, "magnetic_order_without_4f_moments": "none"}, "run_times": {"this_property": ["Our DFT code, r²SCAN single point with Bader charges (22 atoms, 100 k-points): 25 s on 16 vCPUs (AMD EPYC)."]}}